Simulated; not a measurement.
{"formula": "Ti2NbAlB8", "space_group": "P6/mmm", "property": "relaxed structure and formation energy", "method": {"name": "r²SCAN", "program": "dft", "known_error": "On alloys and other crystals with few anions or none in our tests, it missed measured formation enthalpies by 0.05 eV per atom and volumes by 1.5% on average. Its competing phases and elements may have used any of our builds. Put on one zero, their energies agreed within 0.13 meV per atom in nine of ten, but about one magnetic run in fifty ended in another state."}, "notes": ["A learned potential took the relaxation's first steps, and DFT finished it. No distortion of lower symmetry was looked for, except any that an order of spins or orbitals brings, so the crystal may be unstable against one.", "The hull is built from a list of measured and predicted phases of these elements, in the same method. Most of those were relaxed by a learned potential and then loosely by DFT, which in a few left the potential's cell as it was.", "In our tests the cohesive energies of 22 transition metals missed by 0.4 eV per atom on average, and a compound carries its elements' errors in proportion.", "The states at the Fermi level are averaged over about 0.1 eV.", "A label such as B1 counts that element's sites, in the structure's order.", "Our list of phases has no other structure of this formula, so none was compared."], "structure": {"cell": {"a": 3.03, "c": 13.137}, "sites": [["Ti", "2e", 0, 0, 0.2478], ["Nb", "1a", 0, 0, 0], ["Al", "1b", 0, 0, 0.5], ["B", "4h", "1/3", "2/3", 0.1296], ["B", "4h", "1/3", "2/3", 0.377]], "relaxed_in": "r²SCAN", "before_relaxation": {"source": "a calculated one, made by putting other elements into a structure from the Materials Project or the Crystallography Open Database and relaxing it with the learned potential PET-OMat", "space_group": "P6/mmm", "cell": {"a": 3.04, "c": 13.134}, "sites": [["Ti", "2e", 0, 0, 0.2506], ["Nb", "1a", 0, 0, 0], ["Al", "1b", 0, 0, 0.5], ["B", "4h", "1/3", "2/3", 0.1306], ["B", "4h", "1/3", "2/3", 0.3776]]}}, "values": {"formation_energy_eV_per_atom": -0.74, "energy_above_hull_meV_per_atom": 34, "cohesive_energy_eV_per_atom": 6.48, "band_gap_eV": 0.0, "states_at_fermi_level_per_eV_per_atom": 0.22, "unenhanced_sommerfeld_coefficient_mJ_per_K2_per_mol_of_atoms": 0.52, "density_g_per_cm3": 4.8, "volume_Å3_per_atom": 8.7, "magnetic_order": "none", "dimensions_of_bonding": 3, "is_polar": false, "nearest_neighbours_Å": {"B–B": 1.75, "Ti–B": 2.34, "Al–B": 2.38, "Nb–B": 2.44}, "neighbours": {"Ti": "12 B (6 at 2.34 and 6 at 2.44 Å), 6 Ti at 3.03 Å and 1 Nb at 3.26 Å", "Nb": "12 B at 2.44 Å, 6 Nb at 3.03 Å and 2 Ti at 3.26 Å", "Al": "12 B at 2.38 Å", "B1": "3 B at 1.75 Å, 3 Ti at 2.34 Å and 3 Nb at 2.44 Å", "B2": "3 B at 1.75 Å, 3 Al at 2.38 Å and 3 Ti at 2.44 Å"}, "shortest_distances_of_other_pairs_Å": {"Al–Al": 3.03, "Ti–Al": 3.31}, "lowest_mixture_of_other_formulas": [{"formula": "Ti2NbB6", "space_group": "P6/mmm", "share_of_atoms": 0.75, "formation_energy_eV_per_atom": -1.011, "structure_is_from": "Alexandria"}, {"formula": "Al23B50", "space_group": "P-1", "share_of_atoms": 0.243, "formation_energy_eV_per_atom": -0.065, "structure_is_from": "the Materials Project"}, {"formula": "Al", "share_of_atoms": 0.007}], "energy_above_that_mixture_meV_per_atom": 34}, "notes_on_the_results": {"notes": ["The formation energy is relative to ω-Ti (lower in r²SCAN than its usual form), bcc Nb, fcc Al and α-rhombohedral B.", "No moments survive from a start with parallel spins."]}, "run_times": {"relaxation_and_ground_state": ["The learned potential PET-MAD, first guess at the structure, which DFT may not use (12 atoms): 9 s on 4 vCPUs (Intel Xeon).", "r²SCAN single point, 4 runs (12 atoms): from 5 s (432 k-points, light settings) to 12 s (1,024 k-points) on 4 vCPUs (AMD EPYC), summing to 33 s.", "r²SCAN relaxation (12 atoms, 432 k-points, 7 steps): 14 s on 4 vCPUs (AMD EPYC).", "r²SCAN relaxation (12 atoms, 1,024 k-points, 5 steps): 12 s on 16 vCPUs (AMD EPYC).", "r²SCAN single point with band energies (12 atoms, 507 k-points, bands at 174 k-points): 6 s on 16 vCPUs (AMD EPYC).", "Together these used 8.5 vCPU-minutes."]}}